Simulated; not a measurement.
{"formula": "VRuAu", "space_group": "P4/nmm", "property": "plasma frequency and Fermi velocity", "method": {"name": "r²SCAN", "program": "The DFT code and BoltzTraP2 26.3.1", "known_error": "In our tests on 28 metals, its plasma frequencies missed the measured ones by 13% in the median and were mostly too high, most of all in the magnets Fe and FeSn, at 1.7 and 2.6 times the measured."}, "notes": ["BoltzTraP2 interpolated the bands from 540 irreducible k-points. The sums over the Fermi surface are at 300 K, without spin–orbit coupling. The plasma frequency is Drude's, unscreened. All electrons are taken to have one mean free path λ, which isn't calculated. Correlations that make electrons heavier are left out."], "structure": {"origin_choice": 2, "cell": {"a": 2.955, "c": 10.193}, "sites": [["V", "2c", 0.25, 0.25, 0.0757], ["Ru", "2c", 0.25, 0.25, 0.7954], ["Au", "2c", 0.25, 0.25, 0.4018]], "relaxed_in": "r²SCAN", "starting_structure": "a calculated one from the Alexandria database"}, "values": {"plasma_frequency_eV": 4.71, "rms_fermi_velocity_1e5_m_per_s": 5.11, "resistivity_times_mean_free_path_1e-16_ohm_m2": 12.0, "lowest_plasma_frequency_eV": 3.15, "highest_plasma_frequency_eV": 5.32, "resistivity_times_mean_free_path_along_best_axis_1e-16_ohm_m2": 9.6, "resistivity_times_mean_free_path_along_worst_axis_1e-16_ohm_m2": 24.5}, "ground_state": {"method": "r²SCAN", "program": "dft", "energy_above_hull_meV_per_atom": 76, "magnetic_order": "none"}, "notes_on_the_results": {"notes": ["The plasma frequency is 5.32 eV in the ab plane and 3.15 along c, with a root mean square of 4.71. On their own k-mesh, these sums have 0.48 states per eV and atom at the Fermi level.", "The resistivity times λ is 9.60 × 10⁻¹⁶ Ω m² in the ab plane and 24.5 along c, with a harmonic mean of 12.0."]}, "run_times": {"this_property": ["r²SCAN single point with band energies, 4 runs (6 atoms, 484 k-points): from 12 s (bands at 90 k-points) to 20 s (bands at 320 k-points) on 4 vCPUs (AMD EPYC), summing to 69 s.", "r²SCAN single point with band energies (6 atoms, 484 k-points, bands at 540 k-points): 13 s on 16 vCPUs (Intel Xeon).", "BoltzTraP2, band interpolation and Boltzmann transport, 3 runs (6 atoms, 8 bands): from 6 s (540 irreducible k-points) to 7 s (225 irreducible k-points) on 4 vCPUs (AMD EPYC), summing to 20 s.", "Together these used 9.4 vCPU-minutes."]}}